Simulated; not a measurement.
{"formula": "Ca5Pd2Si", "space_group": "I4/mcm", "property": "magnetic moments under pressure", "method": {"name": "r²SCAN, from cells of slightly less and more volume with the shape and atoms relaxed, at 0 K", "program": "dft", "known_error": "In our tests of r²SCAN on three strongly magnetic metals, the net moment's fall with pressure was within 12% of the measured one in two of them, but three times too small in YFe₂, and in 29 crystals whose d ln m/d ln V was 1 or more, another meta-GGA found no magnetic order in half, and typically differed by a factor of two in the rest."}, "caution": "The crystal's structure or ground state is in some doubt; see the notes after the results.", "values": {"log_moment_slope_with_log_volume": -1.54, "hydrostatic_bulk_modulus_GPa": 41.8}, "structure": {"cell": {"a": 7.708, "c": 14.193}, "sites": [["Ca", "4c", 0, 0, 0], ["Ca", "16l", 0.1727, 0.6727, 0.1425], ["Pd", "8h", 0.3766, 0.8766, 0], ["Si", "4a", 0, 0, 0.25]], "relaxed_in": "r²SCAN", "starting_structure": "a calculated one from the Alexandria database"}, "ground_state": {"method": "r²SCAN", "program": "dft", "energy_above_hull_meV_per_atom": 31, "magnetic_order": "ferromagnetic", "kind_of_order_is_decided_in_this_method": false}, "notes_on_the_results": {"notes": ["With 2% less and more volume (steps of 0.02 in ln V), and the shape and atoms relaxed, in the same magnetic order, the pressure changes by +0.87 and −0.80 GPa, which is a bulk modulus of 41.8 GPa. Each 1% of volume changes a by 0.27% and c by 0.47%.", "The integral of the spin density's size, which is 0.08 μB per atom, changes by +2.96% when squeezed and by −3.21% when stretched, so d ln m/d ln V is −1.54. The net moment changes by +0.012 and −0.014 μB per formula unit.", "The remaining notes are on the crystal's structure and ground state.", "The magnetic order is undecided, since a rougher run with opposed spins, which are slight within the atomic spheres, ended near or below parallel spins and wasn't followed up. DFT often gives a metal weak moments that the real one lacks, so this one's may not be real."]}, "run_times": {"this_property": ["r²SCAN relaxation in a fixed cell, 5 runs (16 atoms, 245 k-points, spin-polarised): from 25 s (1 step) to 90 s (3 steps) on 16 vCPUs, summing to 3.9 min."]}}